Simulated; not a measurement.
{"formula": "Zn2PdO4", "space_group": "Imma", "property": "relaxed structure and formation energy", "method": {"name": "r²SCAN", "program": "dft", "known_error": "On oxides and halides in our tests, it missed measured formation enthalpies by 0.07 eV per atom and volumes by 1% on average. Its competing phases and elements may have used any of our builds. Put on one zero, their energies agreed within 0.13 meV per atom in nine of ten, but about one magnetic run in fifty ended in another state."}, "notes": ["A learned potential took the relaxation's first steps, and DFT finished it. No distortion of lower symmetry was looked for, except any that an order of spins or orbitals brings, so the crystal may be unstable against one.", "The hull is built from a list of measured and predicted phases of these elements, in the same method. Most of those were relaxed by a learned potential and then loosely by DFT, which in a few left the potential's cell as it was.", "In our tests the cohesive energies of 22 transition metals missed by 0.4 eV per atom on average, and a compound carries its elements' errors in proportion.", "A label such as Zn1 counts that element's sites, in the structure's order.", "The formation energy is relative to hcp Zn, fcc Pd (ferromagnetic in r²SCAN, unlike the real metal; the moments lower that metal by about 10 meV per Pd atom) and O₂ molecules.", "The gap of an oxide of Zn, Cd, In or tetravalent Sn in r²SCAN is often half the real one."], "caution": "Some of these results are doubtful; see the notes after them.", "values": {"formation_energy_eV_per_atom": -1.161, "energy_above_hull_meV_per_atom": 19, "cohesive_energy_eV_per_atom": 3.79, "band_gap_eV": 0.24, "gap_is_direct": false, "least_direct_gap_eV": 0.68, "density_g_per_cm3": 6.5, "volume_Å3_per_atom": 10.98, "magnetic_order": "none", "dimensions_of_bonding": 3, "is_polar": false, "nearest_neighbours_Å": {"Zn–O": 1.93, "Pd–O": 2.01}, "neighbours": {"Zn1": "6 O (4 at 2.04 and 2 at 2.17 Å) [ZnO₆ octahedron, angles 83 to 97°]", "Zn2": "4 O (2 at 1.93 and 2 at 2.04 Å) [ZnO₄ tetrahedron, angles 103 to 114°]", "Pd": "6 O (2 at 2.01 and 4 at 2.02 Å) [PdO₆ octahedron, angles 83 to 97°]", "O1": "3 Zn (1 at 1.93 and 2 at 2.04 Å) and 1 Pd at 2.01 Å", "O2": "2 Pd at 2.02 Å and 2 Zn at 2.04 and 2.17 Å"}, "shortest_distances_of_other_pairs_Å": {"Zn–Zn": 2.94, "Zn–Pd": 3.02, "Pd–Pd": 3.02}, "lowest_mixture_of_other_formulas": [{"formula": "ZnO", "space_group": "P6_3mc", "share_of_atoms": 0.476, "formation_energy_eV_per_atom": -1.636, "structure_is_from": "the Materials Project"}, {"formula": "ZnPd3O6", "space_group": "Cmmm", "share_of_atoms": 0.476, "formation_energy_eV_per_atom": -0.772, "structure_is_by_analogy": true}, {"formula": "O2", "space_group": "C2/m", "share_of_atoms": 0.048, "formation_energy_eV_per_atom": -0.028, "structure_is_from": "the Materials Project"}], "energy_above_that_mixture_meV_per_atom": -13}, "structure": {"cell": {"a": 5.881, "b": 6.044, "c": 8.653}, "sites": [["Zn", "4c", 0.25, 0.25, 0.25], ["Zn", "4e", 0, 0.25, 0.6475], ["Pd", "4a", 0, 0, 0], ["O", "8h", 0, 0.0176, 0.2315], ["O", "8i", 0.2284, 0.25, -0.0008]], "relaxed_in": "r²SCAN", "before_relaxation": {"source": "a guess, made by putting other elements into another crystal's structure, and relaxing or resizing it with learned potentials", "space_group": "Imma", "cell": {"a": 5.86, "b": 6.042, "c": 8.614}, "sites": [["Zn", "4c", 0.25, 0.25, 0.25], ["Zn", "4e", 0, 0.25, 0.6457], ["Pd", "4a", 0, 0, 0], ["O", "8h", 0, 0.0173, 0.2319], ["O", "8i", 0.2294, 0.25, 0.0008]]}}, "notes_on_the_results": {"notes": ["With a gap as narrow as this crystal's, r²SCAN can put the wrong valley lowest, as it does in Ge.", "Through its 6 O, Zn1 shares edges with 2 Zn and 4 Pd, and corners with 6 Zn (Zn–O–Zn 122 to 125°). Through its 4 O, Zn2 shares corners with 6 Zn (Zn–O–Zn 122 to 125°) and 6 Pd. Through its 6 O, Pd shares edges with 4 Zn and 2 Pd, and corners with 6 Zn.", "The crystal lies 19 meV per atom above another structure of this formula, one from Alexandria in space group P4_122. That structure has a formation energy of −1.180 eV per atom and 10.9 Å³ per atom, and is listed with 28 atoms in its primitive cell. On its own mesh of k-points, that structure's gap is 1.6 eV in r²SCAN.", "The relaxed crystal is itself among the listed phases, one built by analogy with a form of Zn₂PtO₄.", "No moments survive from a start with parallel spins.", "The band gap is indirect, from Γ to the zone-boundary point k = (0, 0, 1). The least direct gap lies at the zone-boundary point k = (0, 0, 1). Here k is in the reciprocal axes of the conventional cell."]}, "run_times": {"relaxation_and_ground_state": ["The learned potential PET-MAD, first guess at the structure, which DFT may not use (14 atoms): 14 s on 4 vCPUs (Intel Xeon).", "r²SCAN single point, 3 runs (14 atoms): from 11 s (4×4×4 k-mesh, spin-polarised) to 41 s (360 k-points) on 4 vCPUs, summing to 66 s.", "r²SCAN relaxation (14 atoms, 5×5×5 k-mesh, 6 steps): 8 s on 16 vCPUs (AMD EPYC).", "r²SCAN single point with band energies (14 atoms, 144 k-points, bands at 153 k-points): 9 s on 16 vCPUs (AMD EPYC).", "r²SCAN single point with band energies, 2 runs (14 atoms, 144 k-points): 14 s (bands at 17 k-points) and 14 s (bands at 21 k-points) on 4 vCPUs (AMD EPYC).", "Together these used 12 vCPU-minutes."]}}